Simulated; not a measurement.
{"formula": "Li3CuZr2S6", "space_group": "C2/m", "property": "Bader charges", "method": {"name": "r²SCAN, with Bader's analysis of the density", "program": "our DFT code", "known_error": "In our tests on over 100 crystals, our DFT code's and VASP's mean charges of an element differed by 0.01 e in the median, and by about 0.3 e at most, in perchlorates, where our DFT code's match a calculation with all the electrons."}, "notes": ["A Bader charge is not an oxidation state: in a salt it's usually smaller, and in an alloy it also counts how the atoms share the space.", "Our own script averages the atoms' charges, and gives any maximum of the density on a bond between two like atoms of a non-metal or metalloid to those atoms.", "The remaining notes are on the crystal's structure and ground state.", "r²SCAN puts Cu's and Ag's filled d levels too high, so such a compound's gap is typically 0.6 to 1.1 eV too narrow, and can close."], "structure": {"cell": {"a": 6.359, "b": 10.993, "c": 6.435, "beta": 109.33}, "sites": [["Li", "2a", 0, 0, 0], ["Li", "4g", 0, 0.334, 0], ["Cu", "2d", 0, 0.5, 0.5], ["Zr", "4h", 0, 0.1671, 0.5], ["S", "4i", 0.2414, 0, 0.7436], ["S", "8j", 0.2499, 0.3309, 0.7409]], "relaxed_in": "r²SCAN", "starting_structure": "a calculated one from the Alexandria database"}, "values": {"mean_charges_e": {"Li": 0.91, "Cu": 0.64, "Zr": 2.2, "S": -1.29}, "mean_basin_volumes_Å3": {"Li": 3.7, "Cu": 12.4, "Zr": 12.2, "S": 27.4}}, "ground_state": {"method": "r²SCAN", "program": "our DFT code", "energy_above_hull_meV_per_atom": 59, "magnetic_order": "none"}, "run_times": {"this_property": ["Our DFT code, r²SCAN single point with Bader charges (12 atoms, 192 k-points): 11 s on 4 vCPUs (AMD EPYC)."]}}